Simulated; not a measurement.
{"formula": "Na2UO2(BO3)", "space_group": "Cmcm", "property": "surface energy and band edges", "of": {"face": "(1 0 0)", "termination": "Na (out of NaO), with O (out of NaO) at 1.20 Å and UO3B at 3.11 Å beneath it as cut"}, "method": {"name": "r²SCAN+U (U = 1 eV on uranium) on a slab, with HSE06 for the band edges that are marked so", "program": "dft", "known_error": "Magnets with a gap are untested, and on ten faces of other crystals ionisation energies were on average 0.8 eV too low in r²SCAN and 0.4 eV off in HSE06, and up to 1.7 and 1.1 too low. No slab in those tests had a U."}, "notes": ["The slab was started in the crystal's magnetic order, and no other was tried at the face.", "The moments are sizes, for each element's outermost atoms, however deep those lie. Each is within a sphere whose radius is about 0.4 of its atom's shortest bond, so a change in that bond at the face changes the value by that alone.", "The cut isn't flat, but goes round some atoms.", "The cut breaks 52.0 Na–O (2.55 to 2.86 Å) bonds per nm², for the two new faces together.", "In the slab's middle, the orbitals that have a U started from the crystal's own filling. Near its faces they went on from a thinner slab's, which had started from that too. The free atoms were slightly shaken. The outer ions' other fillings weren't searched, and one may lie lower.", "The slab is bare and stoichiometric. A learned potential (PET-OMat) chose its cut and starting positions, from which r²SCAN+U relaxed it, with its middle held. A reconstruction may have been missed.", "The remaining notes are on the crystal's structure and ground state.", "The ground state's moments on uranium are the spins alone, without the orbital moments that spin–orbit coupling brings. The real moments on uranium, and their order, may be quite different, or they may vanish.", "In our tests on UO₂, CeO₂ and CeF₃, the gap in r²SCAN+U was about 1 to 3 eV too narrow (against the measured gaps in Chen and Kaltsoyannis, J. Phys. Chem. C 126, 11426, 2022; Lukens et al., Chemical Science, 2023; and Itoh et al., Journal of Luminescence, 2009).", "With spin–orbit coupling a gap in r²SCAN+U is usually too narrow, so it needn't be nearer the real one than the gap without.", "r²SCAN+U can choose the wrong magnetic order, or give one to a crystal that really has none."], "caution": "Some of these results are doubtful; see the notes after them.", "values": {"surface_energy_J_per_m2": 0.65, "ionisation_energy_eV": 2.08, "electron_affinity_eV": -0.02, "ionisation_energy_hse06_eV": 2.79, "electron_affinity_hse06_eV": -0.78, "tensile_surface_stress_averaged_over_directions_N_per_m": 0.3, "outer_atoms_move_out_from_slab_middle_A": {"Na": -0.67}, "moment_within_spheres_of_topmost_atoms_μB": {"U": 0.79}, "their_moment_within_spheres_in_the_crystal_μB": {"U": 0.78}}, "structure": {"cell": {"a": 9.941, "b": 6.626, "c": 6.972}, "sites": [["Na", "8e", 0.1873, 0, 0], ["U", "4c", 0, 0.356, 0.25], ["B", "4c", 0, 0.802, 0.25], ["O", "4c", 0, 0.0074, 0.25], ["O", "8f", 0, 0.3075, 0.5826], ["O", "8g", 0.1924, 0.3424, 0.25]], "relaxed_in": "r²SCAN+U (U = 1 eV on uranium)", "starting_structure": "a calculated one from the Open Quantum Materials Database", "slab": {"atoms": 90, "thickness_A": 24.9, "surface_cell": {"a": 6.63, "b": 6.97, "gamma": 90.0}}}, "ground_state": {"method": "r²SCAN+U", "program": "dft", "energy_above_hull_meV_per_atom": 0, "magnetic_order": "antiferromagnetic"}, "notes_on_the_results": {"notes": ["Relaxing moves Na atoms by up to 1.2 Å, so the values are of a face that has rearranged, and may no longer end as it was cut.", "In HSE06 the crystal and the slab may have their open shells in different states, so its band edges are less sure.", "The values leave out spin–orbit coupling, which takes the crystal's gap from 2.11 to 1.88 eV, and can move both band edges.", "Another cut of this face gives 0.65 J/m²."]}, "run_times": {"this_property": ["The learned potential PET-OMat, first guess at the structure, which DFT may not use (18 atoms): 10 s on 4 vCPUs (AMD EPYC).", "The learned potential PET-OMat, screening and relaxations of candidate slabs, 3 runs (at most 96 atoms): from 2.8 min (1 face) to 10 min (12 faces) on 16 vCPUs (AMD EPYC), summing to 17 min.", "r²SCAN+U relaxation in a fixed cell, 13 runs (spin-polarised): from 2.2 min (18 atoms, 60 k-points, 5 steps) to 38 min (90 atoms, 9 k-points, cell with vacuum, 5 steps) on 16 vCPUs (AMD EPYC), summing to 3.3 h.", "r²SCAN+U single point, 3 runs (18 atoms, spin-polarised): from 66 s (4×4×4 k-mesh) to 78 s (60 k-points) on 4 vCPUs (AMD EPYC), summing to 3.7 min.", "r²SCAN+U single point, 15 runs (spin-polarised, cell with vacuum): from 45 s (36 atoms, 6 k-points) to 10 min (90 atoms, 12 k-points) on 16 vCPUs (AMD EPYC), summing to 44 min.", "r²SCAN+U single point with band energies, 2 runs (90 atoms, 12 k-points, bands at 20 k-points, spin-polarised, cell with vacuum): 11 to 13 min each on 32 vCPUs (AMD EPYC).", "r²SCAN+U single point with band energies (18 atoms, 45 k-points, bands at 1 k-point, spin-polarised): 46 s on 4 vCPUs (AMD EPYC).", "r²SCAN+U single point with band energies, 3 runs (54 atoms, spin-polarised, cell with vacuum): from 8.3 min to 11 min (both of those: 12 k-points, bands at 29 k-points) on 16 vCPUs (AMD EPYC), summing to 29 min.", "HSE06 single point with band energies, 2 runs (18 atoms, 45 k-points, bands at 3 k-points, spin-polarised): 2.9 to 3.0 min each on 16 vCPUs (AMD EPYC).", "PBEsol+U single point, 2 runs (18 atoms, 3×3×3 k-mesh, spin-polarised): 17 to 18 s each on 4 vCPUs (AMD EPYC).", "PBEsol+U search for the lowest filling of the orbitals (18 atoms, 3×3×3 k-mesh, spin-polarised, light settings): 49 s on 4 vCPUs (AMD EPYC).", "HSE06 single point, 5 runs (spin-polarised, cell with vacuum): from 20 min (36 atoms, 6 k-points) to 76 min (36 atoms, 9 k-points) on 16 vCPUs (AMD EPYC), summing to 3.9 h.", "Together these used 153 vCPU-hours.", "These runs were for 5 cuts of its faces together."]}}